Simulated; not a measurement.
{"formula": "C4H8CuN4O8", "space_group": "C2/c", "property": "surface energy and band edges", "of": {"face": "(1 1 -1)", "termination": "O (out of HO3), with N at 1.14 Å, H at 1.26 Å, O at 1.47 Å, HO2 (out of HO3) at 1.65 Å and H at 1.90 Å beneath it as cut"}, "method": {"name": "r²SCAN+rVV10 on a slab, with HSE06 for the band edges that are marked so", "program": "dft", "known_error": "Magnets with a gap are untested, and on ten faces of other crystals ionisation energies were on average 0.8 eV too low in r²SCAN and 0.4 eV off in HSE06, and up to 1.7 and 1.1 too low."}, "notes": ["The slab was started in the crystal's magnetic order, and no other was tried at the face.", "The band edges are the crystal's own, and leave out the face's states in the gap.", "Layers, chains or molecules can stay where the learned potential left them, with forces under the limit, so the outer atoms' moves are unsure.", "The moments are sizes, for each element's outermost atoms, however deep those lie. Each is within a sphere whose radius is about 0.4 of its atom's shortest bond, so a change in that bond at the face changes the value by that alone.", "The cut isn't flat, but goes round some atoms.", "The cut breaks only hydrogen bonds, 7.9 H···O (1.73 to 1.74 Å) per nm², for the two new faces together.", "The slab's atoms weren't shaken in DFT, so any distortion that orders the orbitals at the face may have been missed. In our tests with a U on six faces whose ions have a choice of orbitals, shaking lowered two surface energies, by 12 and 23%.", "The slab is bare and stoichiometric. A learned potential (PET-OMat) chose its cut and starting positions, from which r²SCAN+rVV10 relaxed it, with its middle held. A reconstruction may have been missed.", "The remaining notes are on the crystal's structure and ground state.", "Without a U, the gap in r²SCAN+rVV10 of a compound with moments on an open d shell can be several times too narrow.", "r²SCAN+rVV10 can choose the wrong magnetic order, or give one to a crystal that really has none."], "caution": "Some of these results are doubtful; see the notes after them.", "structure": {"cell": {"a": 11.714, "b": 11.385, "c": 7.411, "beta": 112.22}, "sites": [["Cu", "4c", 0.25, 0.25, 0], ["C", "4e", 0, 0.0297, 0.25], ["C", "4e", 0, 0.7945, 0.25], ["C", "8f", 0.1005, 0.0333, 0.8718], ["O", "8f", 0.1307, 0.2352, 0.5043], ["O", "8f", 0.1329, 0.4165, 0.415], ["O", "8f", 0.1394, 0.3641, 0.0621], ["O", "8f", 0.1977, 0.3734, 0.7218], ["N", "8f", 0.101, 0.1509, 0.8678], ["N", "8f", 0.1537, 0.3393, 0.5477], ["H", "4e", 0, 0.1246, 0.25], ["H", "4e", 0, 0.6998, 0.25], ["H", "8f", 0.1393, 0.4452, 0.0145], ["H", "8f", 0.1395, 0.3709, 0.1948], ["H", "8f", 0.1819, 0.0094, 0.4737]], "relaxed_in": "r²SCAN+rVV10", "starting_structure": "a measured one from the Crystallography Open Database", "slab": {"atoms": 150, "thickness_A": 18.2, "surface_cell": {"a": 8.17, "b": 9.42, "gamma": 100.9}}}, "values": {"surface_energy_J_per_m2": 0.22, "ionisation_energy_eV": 6.81, "electron_affinity_eV": 5.31, "ionisation_energy_hse06_eV": 8.21, "electron_affinity_hse06_eV": 4.12, "gap_at_face_eV": 1.38, "filled_surface_states_above_valence_top_eV": 0.12, "tensile_surface_stress_averaged_over_directions_N_per_m": 0.0, "outer_atoms_move_out_from_slab_middle_A": {"O": -1.19}, "moment_within_spheres_of_topmost_atoms_μB": {"Cu": 0.69}, "their_moment_within_spheres_in_the_crystal_μB": {"Cu": 0.7}}, "ground_state": {"method": "r²SCAN+rVV10", "program": "dft", "energy_above_hull_meV_per_atom": 460, "magnetic_order": "antiferromagnetic"}, "notes_on_the_results": {"notes": ["Relaxing moves H atoms by up to 1.7 Å, so the values are of a face that has rearranged, and may no longer end as it was cut.", "The remaining notes are on the crystal's structure and ground state.", "Its volume ends 6% smaller than in the measured structure from which it began. The calculation leaves out thermal and zero-point expansion."]}, "run_times": {"this_property": ["The learned potential PET-OMat, first guess at the structure, which DFT may not use (50 atoms): 23 s on 4 vCPUs (AMD EPYC).", "The learned potential PET-OMat, screening and relaxations of candidate slabs, 6 runs: from 8 s (at most 96 atoms) to 30 min (at most 200 atoms, 13 faces) on 16 vCPUs (AMD EPYC), summing to 57 min.", "r²SCAN+rVV10 single point, 14 runs (spin-polarised): from 15 s (50 atoms, 36 k-points) to 1.7 min (150 atoms, 9 k-points, cell with vacuum) on 16 vCPUs, summing to 14 min.", "r²SCAN+rVV10 relaxation in a fixed cell, 6 runs (spin-polarised, cell with vacuum): from 81 s (100 atoms, 6 k-points, 8 steps) to 2.7 min (150 atoms, 6 k-points, 8 steps) on 16 vCPUs (AMD EPYC), summing to 12 min.", "r²SCAN+rVV10 single point with band energies, 4 runs (spin-polarised): from 14 s (50 atoms, 18 k-points, bands at 1 k-point) to 3.7 min (150 atoms, 9 k-points, bands at 20 k-points, cell with vacuum) on 16 vCPUs, summing to 9.7 min.", "HSE06 single point with band energies (50 atoms, 18 k-points, bands at 4 k-points, spin-polarised): 74 s on 16 vCPUs (AMD EPYC).", "HSE06 single point, 3 runs (100 atoms, 4 k-points, spin-polarised, cell with vacuum): 2.7 to 3.3 min each on 16 vCPUs, summing to 9.0 min.", "Together these used 27 vCPU-hours.", "These runs were for 3 cuts of its faces together."]}}